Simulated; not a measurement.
{"formula": "Rb2CdP2O7", "space_group": "P2_1/c", "property": "vacancy", "of": {"defect": "Rb vacancy", "site": ["Rb", "4e", 0.2373, 0.0204, 0.389], "charge": 0}, "method": {"name": "r²SCAN supercell, relaxed in a fixed cell", "program": "dft", "known_error": "In 25 pure metals the vacancy's energy was 0.3 eV from the measured one on average and up to 1.1 eV off, and five vacancies other than O's in compounds with a gap were 0.2 to 1.1 eV too low; no alloy or metallic compound was checked, and of magnetic compounds only two oxides, whose O vacancies were 0.3 and 0.9 eV too high."}, "notes": ["It is in a supercell of 96 atoms that repeats every 10.8 Å.", "In the compound the chemical potential of Rb is at most its element's, and wherever it is lower, the vacancy costs less by as much.", "Only the neutral defect was calculated, though in a crystal with a gap a charged one may cost less.", "An element's sites are numbered in the order in which the structure lists them.", "The remaining notes are on the crystal's structure and ground state.", "The gap in r²SCAN is typically 20 to 30% too narrow, by our tests."], "caution": "Some of these results are doubtful; see the notes after them.", "structure": {"cell": {"a": 5.391, "b": 9.946, "c": 15.614, "beta": 92.59}, "sites": [["Rb", "4e", 0.2152, 0.1553, 0.0749], ["Rb", "4e", 0.2373, 0.0204, 0.389], ["Cd", "4e", 0.2397, 0.1142, 0.8126], ["P", "4e", 0.2607, 0.7249, 0.2733], ["P", "4e", 0.2549, 0.7451, 0.5873], ["O", "4e", 0.016, 0.7037, 0.7876], ["O", "4e", 0.0893, 0.6232, 0.6001], ["O", "4e", 0.162, 0.659, 0.0189], ["O", "4e", 0.2439, 0.6646, 0.1764], ["O", "4e", 0.294, 0.6017, 0.3303], ["O", "4e", 0.4798, 0.6795, 0.782], ["O", "4e", 0.4712, 0.2082, 0.9188]], "relaxed_in": "r²SCAN", "starting_structure": "a calculated one from the Materials Project"}, "values": {"formation_energy_with_its_atom_put_in_its_element_eV": 5.35, "the_same_with_no_atom_moved_eV": 5.56, "element_as": "bcc Rb (space group Im-3m)", "change_of_net_moment_muB": 1.0}, "ground_state": {"method": "r²SCAN", "program": "dft", "energy_above_hull_meV_per_atom": 0, "magnetic_order": "none"}, "notes_on_the_results": {"notes": ["Of the sites that DFT relaxed, the cheapest is Rb2.", "Relaxing moves the nearest atoms: 6 O by between 0.08 Å inwards and 0.34 Å outwards.", "The crystal's gap in r²SCAN is 4.22 eV, and the vacancy leaves 1.0 holes in the valence band or near it.", "Many real oxides, nitrides and halides trap a hole on one or two anions beside a cation's vacancy, and a functional without exact exchange tends to spread it. So such a vacancy's empty levels may lie much deeper in the gap, and nothing here shows that it is a shallow acceptor.", "A learned potential (PET-OMat) gave DFT its first guesses. It also pushed the atoms around this vacancy to look for other minima, and the lowest that it reached in that way led DFT to a higher form. From the undistorted crystal, DFT reached the same energy. Also relaxed: Rb2 from a pushed guess, 0.14 eV higher (its largest move is O's 1.19 Å and its shortest new contact is O–Rb at 2.87 Å); Rb1 from the undistorted crystal, 0.49 eV higher (its largest move is O's 0.25 Å); Rb1 from its first guess, 0.64 eV higher (its largest move is O's 1.09 Å and its shortest new contact is O–Rb at 2.93 Å)."]}, "run_times": {"this_property": ["The learned potential PET-OMat, relaxations of a supercell with a vacancy (95 atoms, 2 defect positions): 5.5 min on 16 vCPUs (AMD EPYC).", "r²SCAN relaxation in a fixed cell, 13 runs (3 k-points): from 62 s (95 atoms, 7 steps) to 2.7 min (95 atoms, 11 steps) on 16 vCPUs (Intel Xeon), summing to 22 min.", "r²SCAN single point, 17 runs: from 28 s (48 atoms, 24 k-points) to 4.0 min (95 atoms, 12 k-points, spin-polarised) on 16 vCPUs, summing to 25 min.", "r²SCAN single point (48 atoms, 6 k-points): 25 s on 4 vCPUs (Intel Xeon).", "Together these used 14 vCPU-hours.", "Its runs, timed or not, include those on the perfect crystal, but not any shared ones behind its element's energy."]}}